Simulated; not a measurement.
{"formula": "C13H9N2O3ReS", "space_group": "P-1", "property": "effective masses", "method": {"name": "r²SCAN+rVV10 without spin–orbit coupling or phonons, as the bare bands' conductivity masses, averaged over each edge's carriers at 300 K", "program": "The DFT code and BoltzTraP2 26.3.1"}, "notes": ["A carrier's mass is the harmonic mean over directions.", "The distance to the next band is the least at one k-point, among the states within 0.1 eV of the edge.", "A density-of-states mass gives the effective density of states at 300 K, and can lie under the conductivity mass where a band isn't parabolic.", "Values are capped at 50 mₑ. A heavier mass is only rough, and the interpolation's noise can make it far too light.", "Coordinates of k are in the reciprocal axes of the conventional cell."], "caution": "The crystal's structure or ground state is in some doubt; see the notes after the results.", "structure": {"cell": {"a": 7.988, "b": 8.401, "c": 10.402, "alpha": 100.79, "beta": 103.12, "gamma": 95.27}, "sites": [["N", "2i", 0.0167, 0.1593, 0.2941], ["N", "2i", 0.0726, 0.5937, 0.8163], ["H", "2i", 0.0569, 0.0598, 0.6587], ["H", "2i", 0.0709, 0.2373, 0.9176], ["H", "2i", 0.0783, 0.6206, 0.5219], ["H", "2i", 0.2356, 0.9161, 0.4723], ["H", "2i", 0.2498, 0.7765, 0.183], ["H", "2i", 0.2673, 0.48, 0.9133], ["H", "2i", 0.3545, 0.5501, 0.2841], ["H", "2i", 0.4188, 0.3715, 0.3859], ["H", "2i", 0.4814, 0.142, 0.4954], ["Re", "2i", 0.2423, 0.809, 0.8093], ["C", "2i", 0.0183, 0.3338, 0.872], ["C", "2i", 0.0518, 0.0332, 0.353], ["C", "2i", 0.0989, 0.4142, 0.2404], ["C", "2i", 0.1292, 0.4693, 0.8702], ["C", "2i", 0.1477, 0.279, 0.3045], ["C", "2i", 0.1586, 0.6733, 0.183], ["C", "2i", 0.2162, 0.021, 0.4259], ["C", "2i", 0.2175, 0.5463, 0.2399], ["C", "2i", 0.2187, 0.9321, 0.977], ["C", "2i", 0.3158, 0.2738, 0.3762], ["C", "2i", 0.3506, 0.1443, 0.438], ["C", "2i", 0.3694, 0.9976, 0.7806], ["C", "2i", 0.4537, 0.741, 0.8946], ["O", "2i", 0.2014, 0.0091, 0.077], ["O", "2i", 0.4231, 0.3087, 0.0546], ["O", "2i", 0.4427, 0.1121, 0.7601], ["S", "2i", 0.2493, 0.6468, 0.583]], "relaxed_in": "r²SCAN+rVV10", "starting_structure": "a measured one from the Crystallography Open Database"}, "values": {"electron_mass_mₑ": 5.1, "electron_masses_by_direction_mₑ": {"at 3° from b": 2.2, "at 7° from the normal to the bc plane": 9.9, "at 8° from the normal to the ab plane": 34}, "electron_density_of_states_mass_mₑ": 6.1, "effective_density_of_conduction_states_at_300_K_per_cm3": 3.8e+20, "conduction_bottom_at": "zone-boundary point k = (0.5, 0, −0.5)", "distance_to_the_next_conduction_band_eV": 0.0, "hole_mass_mₑ": 45, "hole_masses_by_direction_mₑ": {"at 17° from [011]": 25, "at 17° from b": "over 50", "at 6° from the normal to the bc plane": "over 50"}, "hole_density_of_states_mass_mₑ": 17, "effective_density_of_valence_states_at_300_K_per_cm3": 1.7e+21, "valence_top_at": "near k = (−0.29, 0.3, 0.11)", "distance_to_the_next_valence_band_eV": 0.0}, "ground_state": {"method": "r²SCAN+rVV10", "program": "dft", "energy_above_hull_meV_per_atom": 221, "magnetic_order": "none"}, "notes_on_the_results": {"notes": ["Holes, whose edge lies at a point near k = (−0.29, 0.3, 0.11): 25.1 mₑ at 17° from [011], 67 at 17° from b and 87 at 6° from the normal to the bc plane, with a harmonic mean of 45.3. Their density-of-states mass, with all bands and valleys, is 16.8 mₑ. At the edge's own wavevector, the next band lies 0.05 eV lower. Among the states within 0.1 eV of the edge, that vertical distance falls to zero.", "The remaining notes are on the crystal's structure and ground state.", "Its volume ends 7% smaller than in the measured structure from which it began. The calculation leaves out thermal and zero-point expansion.", "In our tests on crystals of molecules, so narrow a gap in r²SCAN+rVV10 was typically 25 to 40% narrower than HSE06's."], "on_the_method": {"known_error": "We have no test on crystals of molecules or on bands as narrow as its electrons' and holes', whose masses depend strongly on the functional, and whose real carriers often hop as small polarons."}}, "run_times": {"this_property": ["r²SCAN+rVV10 single point with band energies, 5 runs (58 atoms, 18 k-points): from 11 s (bands at 2 k-points) to 89 s (bands at 320 k-points) on 16 vCPUs (Intel Xeon), summing to 4.7 min.", "BoltzTraP2, band interpolation and Boltzmann transport (58 atoms, 4 bands, 310 irreducible k-points): 2 s on 4 vCPUs (Intel Xeon).", "Together these used 76 vCPU-minutes."]}}